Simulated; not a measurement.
{"formula": "C12H11ClN4O2", "space_group": "P-1", "property": "relaxed structure and formation energy", "method": {"name": "r²SCAN+rVV10", "program": "dft", "known_error": "On molecular and organic crystals with hydrogen in our tests, none with a Hubbard U, it put 14 formation energies 0.1 eV per atom below their measured enthalpies, and made volumes 5% too small, on average. Its competing phases and elements may have used any of our builds. Put on one zero, their energies agreed within 0.13 meV per atom in nine of ten, but about one magnetic run in fifty ended in another state."}, "notes": ["The hull is built from a list of measured and predicted phases of these elements, in the same method. Most of those were relaxed by a learned potential and then loosely by DFT, which in a few left the potential's cell as it was.", "The formation energy leaves out zero-point energy, which matters with so much hydrogen.", "The cohesive energy is relative to free atoms, and not to free molecules.", "An organic compound can lie far above the hull and still keep, since its bonds change only over high barriers.", "The groups are judged by their atoms' distances, and leave out bonds to metals.", "A label such as C1 counts that element's sites, in the structure's order.", "The formation energy is relative to graphite, H₂ molecules, O₂ molecules, N₂ molecules and Cl₂ molecules.", "Our list of phases has no other structure of this formula, so none was compared.", "In a crystal of molecules, the gap in r²SCAN+rVV10 was typically 35 to 45% narrower than by G₀W₀ in our tests."], "structure": {"cell": {"a": 6.533, "b": 7.211, "c": 12.919, "alpha": 98.35, "beta": 98.07, "gamma": 90.51}, "sites": [["C", "2i", 0.0296, 0.2703, 0.4802], ["C", "2i", 0.0633, 0.1866, 0.2958], ["C", "2i", 0.1279, 0.9102, 0.7211], ["C", "2i", 0.1424, 0.2739, 0.3979], ["C", "2i", 0.1438, 0.6967, 0.1179], ["C", "2i", 0.1647, 0.8192, 0.5393], ["C", "2i", 0.1747, 0.1976, 0.207], ["C", "2i", 0.244, 0.9123, 0.6388], ["C", "2i", 0.2886, 0.4708, 0.7379], ["C", "2i", 0.3491, 0.7698, 0.1017], ["C", "2i", 0.3645, 0.5858, 0.8402], ["C", "2i", 0.4229, 0.2191, 0.0371], ["H", "2i", 0.0203, 0.7644, 0.0721], ["H", "2i", 0.0884, 0.338, 0.559], ["H", "2i", 0.1115, 0.1207, 0.1303], ["H", "2i", 0.1318, 0.7296, 0.2017], ["H", "2i", 0.1211, 0.5468, 0.0907], ["H", "2i", 0.1354, 0.4137, 0.7414], ["H", "2i", 0.1908, 0.9806, 0.7994], ["H", "2i", 0.2923, 0.3455, 0.4116], ["H", "2i", 0.2826, 0.5561, 0.6745], ["H", "2i", 0.3953, 0.9811, 0.6533], ["H", "2i", 0.3921, 0.3556, 0.7214], ["O", "2i", 0.281, 0.1141, 0.9926], ["O", "2i", 0.4657, 0.8699, 0.1686], ["N", "2i", 0.2744, 0.5991, 0.924], ["N", "2i", 0.3421, 0.2994, 0.223], ["N", "2i", 0.4037, 0.7169, 0.0008], ["N", "2i", 0.4531, 0.3089, 0.1421], ["Cl", "2i", 0.3089, 0.8082, 0.4355]], "relaxed_in": "r²SCAN+rVV10", "before_relaxation": {"source": "a measured one from the Crystallography Open Database", "space_group": "P-1", "cell": {"a": 6.91, "b": 7.568, "c": 12.38, "alpha": 93.13, "beta": 98.2, "gamma": 95.86}, "sites": [["C", "2i", 0.0231, 0.2702, 0.4784], ["C", "2i", 0.0594, 0.1915, 0.2934], ["C", "2i", 0.1281, 0.8998, 0.7214], ["C", "2i", 0.1333, 0.2745, 0.3957], ["C", "2i", 0.1472, 0.7092, 0.1229], ["C", "2i", 0.165, 0.8165, 0.5396], ["C", "2i", 0.1724, 0.2003, 0.2037], ["C", "2i", 0.2396, 0.9034, 0.6387], ["C", "2i", 0.2981, 0.476, 0.7496], ["C", "2i", 0.3485, 0.7796, 0.1077], ["C", "2i", 0.3725, 0.5897, 0.8512], ["C", "2i", 0.4205, 0.2176, 0.0307], ["H", "2i", 0.0531, 0.7599, 0.0725], ["H", "2i", 0.0746, 0.3256, 0.5468], ["H", "2i", 0.1262, 0.1356, 0.1373], ["H", "2i", 0.1273, 0.74, 0.1965], ["H", "2i", 0.1307, 0.582, 0.1097], ["H", "2i", 0.162, 0.4343, 0.749], ["H", "2i", 0.1787, 0.9594, 0.7888], ["H", "2i", 0.26, 0.3338, 0.408], ["H", "2i", 0.3115, 0.5439, 0.6873], ["H", "2i", 0.3653, 0.9646, 0.6498], ["H", "2i", 0.3727, 0.376, 0.7467], ["O", "2i", 0.2815, 0.1158, 0.9874], ["O", "2i", 0.4589, 0.878, 0.173], ["N", "2i", 0.2821, 0.6039, 0.9339], ["N", "2i", 0.336, 0.298, 0.2172], ["N", "2i", 0.4083, 0.7233, 0.009], ["N", "2i", 0.4483, 0.3063, 0.1337], ["Cl", "2i", 0.3052, 0.8126, 0.4344]]}}, "values": {"formation_energy_eV_per_atom": -0.128, "energy_above_hull_meV_per_atom": 301, "cohesive_energy_eV_per_atom": 4.94, "band_gap_eV": 2.89, "gap_is_direct": true, "least_direct_gap_eV": 2.89, "density_g_per_cm3": 1.55, "volume_Å3_per_atom": 9.93, "magnetic_order": "none", "covalent_groups_of_non_metals_per_formula_unit": {"C12H11ClN4O2": 1}, "dimensions_of_bonding": 0, "is_polar": false, "nearest_neighbours_Å": {"C–H": 1.08, "C–O": 1.21, "C–N": 1.29, "N–N": 1.36, "C–C": 1.38, "C–Cl": 1.74}, "neighbours": {"C1, C3, C4 and C8": "1 H at 1.08 to 1.09 Å and 2 C at 1.38 to 1.40 Å (C–C–C 119 to 121°)", "C2": "3 C (2 at 1.40 and 1 at 1.45 Å)", "C5 and C9": "3 H at 1.09 Å and 1 C at 1.47 to 1.49 Å", "C6": "2 C at 1.39 Å (122° apart) and 1 Cl at 1.74 Å", "C7": "1 H at 1.09 Å, 1 N at 1.29 Å and 1 C at 1.45 Å (N–C–C 118°)", "C10": "1 O at 1.21 Å, 1 N at 1.40 Å and 1 C at 1.49 Å", "C11": "2 N at 1.30 and 1.38 Å and 1 C at 1.47 Å", "C12": "1 O at 1.21 Å and 2 N at 1.40 Å", "H1, H2, H3, H4, H5, H6, H7, H8, H9, H10 and H11": "1 C at 1.08 to 1.09 Å", "O1 and O2": "1 C at 1.21 Å", "N1 and N2": "1 C at 1.29 to 1.30 Å and 1 N at 1.36 to 1.39 Å (C–N–N 105 to 120°)", "N3 and N4": "1 N at 1.36 to 1.39 Å and 2 C at 1.38 to 1.40 Å", "Cl": "1 C at 1.74 Å"}, "lowest_mixture_of_other_formulas": [{"formula": "NH4CH2O2N", "space_group": "Ibam", "share_of_atoms": 0.367, "formation_energy_eV_per_atom": -0.731, "structure_is_from": "the Materials Project"}, {"formula": "C", "share_of_atoms": 0.35}, {"formula": "NH4Cl", "space_group": "P-43m", "share_of_atoms": 0.2, "formation_energy_eV_per_atom": -0.706, "structure_is_from": "the Materials Project"}, {"formula": "C3H6N6", "space_group": "P2_1/c", "share_of_atoms": 0.083, "formation_energy_eV_per_atom": -0.23}], "energy_above_that_mixture_meV_per_atom": 301}, "measured": ["Measured at an unlisted temperature: a = 6.910 Å, b = 7.568 Å, c = 12.380 Å, α = 93.13°, β = 98.20° and γ = 95.86° (Acta Crystallographica E, 2003; COD 2201959). The relaxed volume is 6.3% smaller. In the measured cell, the relaxed fractional coordinates put every atom but H within 0.16 Å of its measured place, and every H within 0.39 Å. A measured place of H is often rough, above all where it was found with X-rays, which hardly see H and put it too near the atom that it is bonded to."], "notes_on_the_results": {"notes": ["DFT reaches this structure both by itself and after a learned potential has taken the relaxation's first steps. No distortion of lower symmetry was looked for, except any that an order of spins or orbitals brings, so the crystal may be unstable against one.", "Its volume ends 6% smaller than in the measured structure from which it began. The calculation leaves out thermal and zero-point expansion.", "The strongest bonds, judged by their lengths, form separate C₁₂H₁₁O₂N₄Cl groups, and the shortest contact between those is H–H at 2.25 Å. Between atoms other than H it is O–N at 2.99 Å.", "No moments survive from a start with parallel spins.", "The band gap is direct, at the zone-boundary point k = (0.5, 0, 0). The valence bands are as high at a point near k = (0.19, 0.03, −0.22), to within 0.01 eV. The conduction bands are as low at a point near k = (0.42, 0.33, 0.17), to within 0.01 eV. Here k is in the reciprocal axes of the conventional cell."]}, "run_times": {"relaxation_and_ground_state": ["The learned potential PET-MAD, first guess at the structure, which DFT may not use (60 atoms): 49 s on 4 vCPUs (AMD EPYC).", "r²SCAN+rVV10 single point, 2 runs (60 atoms, 18 k-points, spin-polarised): 12 to 27 s each on 16 vCPUs.", "r²SCAN+rVV10 relaxation, 5 runs (60 atoms): from 8 s (12 k-points, 2 steps) to 87 s (12 k-points, 16 steps) on 16 vCPUs, summing to 3.2 min.", "r²SCAN+rVV10 single point with band energies, 3 runs (60 atoms, 24 k-points): from 14 s (bands at 61 k-points) to 79 s (bands at 105 k-points) on 16 vCPUs, summing to 2.1 min.", "Together these used 98 vCPU-minutes."]}}